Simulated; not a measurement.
{"series": "Capture at the (+1/0) level of Cr on a cation's site, in several hosts", "what_changes": "the host", "about": "These values are gathered from the members' own records, and the series may have further members that aren't given here. A pair of members is compared in the methods that have both. The methods disagree on it if two put it in opposite orders, each by more than any stated margin, and it's otherwise too close to tell if one is within that margin. Signs are counted likewise. A percentage is null where the mean size is within the margin. Agreement between methods doesn't show that they're right.", "quantities": [{"quantity": "the level above the valence band, in eV", "methods_and_checks": ["DFT, in supercells of 120 to 224 sites, with the screened hybrid HSE06, r²SCAN with 1/ε∞ of exact exchange (DD-r²SCAN), the middle-range hybrid HISS and plain r²SCAN. Each has its own band edges and its own curves, along the line between the two charges' minima. A small v is a vacancy. HSE06's levels passed their lab check, missing 55 measured ones, mostly in Si, Ge and GaN, by 0.13 eV on average (10% of the gap), while HISS's and r²SCAN's failed it. HSE06's differences within a host missed by 0.14 eV, nearly their own mean size, its only three in oxides were about 0.4 eV too shallow, and no gate oxide or silicon nitride was checked."], "members": [{"member": "Cr_Ga in zinc-blende GaAs", "note": "Its own record has further notes.", "HSE06": 0.06, "HISS": 0.02}, {"member": "Cr_In in zinc-blende InP", "note": "Its own record has further notes.", "HSE06": 0.2, "DD-r²SCAN": 0.33}, {"member": "Cr_Cd in zinc-blende CdTe", "HSE06": 0.04, "r²SCAN": 0.21}, {"member": "Cr_B in zinc-blende BAs", "note": "Its own record has further notes.", "DD-r²SCAN": 0.38}, {"member": "Cr_Al in zinc-blende AlAs", "note": "Its own record has further notes.", "HSE06": 0.34, "DD-r²SCAN": 0.48, "HISS": 0.33, "r²SCAN": 0.41}, {"member": "Cr_Ga in zinc-blende GaP", "note": "Its own record has further notes.", "DD-r²SCAN": 0.37, "HISS": 0.19}, {"member": "Cr_Zn in zinc-blende ZnSe", "HSE06": 0.46, "HISS": 0.32}, {"member": "Cr_Sn in rutile SnO₂", "note": "Its own record has further notes.", "HSE06": 0.41, "HISS": 0.44}, {"member": "Cr_Ga in crystalline InGaZnO₄, with Ga and Zn ordered in rows", "HSE06": 2.0, "HISS": 2.12, "r²SCAN": 1.45}, {"member": "Cr_Ga in wurtzite GaN", "DD-r²SCAN": 2.13, "HISS": 2.0, "r²SCAN": 1.81}, {"member": "Cr_Ti in tetragonal SrTiO₃", "note": "Its own record has further notes.", "r²SCAN": 0.7}, {"member": "Cr_Zn in zinc-blende ZnS", "HSE06": 0.86, "DD-r²SCAN": 1.08, "HISS": 0.8}, {"member": "Cr_Ti in rutile TiO₂", "note": "Its own record has further notes.", "r²SCAN": 0.53}, {"member": "Cr_Ti in anatase TiO₂", "HSE06": 1.23, "DD-r²SCAN": 1.28, "HISS": 1.27}, {"member": "Cr_Ge in rutile GeO₂", "note": "Its own record has further notes. It's outside the gap in r²SCAN.", "HSE06": 0.21, "HISS": 0.2, "r²SCAN": -0.01}, {"member": "Cr_Ga in β-Ga₂O₃", "note": "It lies on site 2 of Ga's 2 kinds (6 O at a mean 2.00 Å in the crystal).", "HSE06": 1.21, "DD-r²SCAN": 1.46, "HISS": 1.36, "r²SCAN": 0.8}, {"member": "Cr_La in hexagonal La₂O₃", "HSE06": 2.86, "DD-r²SCAN": 3.08, "HISS": 3.01, "r²SCAN": 2.47}, {"member": "Cr_Zr in monoclinic ZrO₂", "HSE06": 0.92, "DD-r²SCAN": 1.05, "HISS": 0.95}, {"member": "Cr_Al in rhombohedral LaAlO₃", "HSE06": 1.42, "DD-r²SCAN": 1.6, "r²SCAN": 1.07}, {"member": "Cr_Al in wurtzite AlN", "note": "Its own record has further notes.", "HSE06": 2.48, "DD-r²SCAN": 2.75, "HISS": 2.59}, {"member": "Cr_Hf in Hf₀.₅Zr₀.₅O₂ in hafnia's polar orthorhombic form, with Hf and Zr in alternate (001) planes", "HSE06": 1.07, "DD-r²SCAN": 1.2, "HISS": 1.15, "r²SCAN": 0.74}, {"member": "Cr_Hf in monoclinic HfO₂", "HSE06": 0.73, "DD-r²SCAN": 0.89, "HISS": 0.77, "r²SCAN": 0.47}, {"member": "Cr_Si in β-Si₃N₄", "HSE06": 0.51, "DD-r²SCAN": 0.71, "HISS": 0.51}, {"member": "Cr_B in cubic BN", "note": "Its own record has further notes.", "HSE06": 2.78, "DD-r²SCAN": 3.07, "HISS": 2.94, "r²SCAN": 2.52}, {"member": "Cr_Mg in rock-salt MgO", "HSE06": 4.47, "DD-r²SCAN": 5.44, "HISS": 4.89, "r²SCAN": 4.05}, {"member": "Cr_Si in orthorhombic Si₂N₂O", "HSE06": 0.77, "DD-r²SCAN": 1.09, "r²SCAN": 0.59}, {"member": "Cr_Si in α-quartz SiO₂", "note": "Its own record has further notes.", "DD-r²SCAN": 2.27, "HISS": 1.75, "r²SCAN": 1.24}, {"member": "Cr_Al in α-Al₂O₃", "HSE06": 1.49, "DD-r²SCAN": 1.94, "HISS": 1.67, "r²SCAN": 1.1}]}, {"quantity": "the mean of the two charges' relaxation energies, in eV", "methods_and_checks": ["DFT, in supercells of 120 to 224 sites, with the screened hybrid HSE06, r²SCAN with 1/ε∞ of exact exchange (DD-r²SCAN), the middle-range hybrid HISS and plain r²SCAN. Each has its own band edges and its own curves, along the line between the two charges' minima. A small v is a vacancy. These missed their lab check: 20 in HSE06, mostly in GaN, were too large by 0.17 eV on average (53% of their mean), as an offset and not a factor, though changes within a host were good to 28%."], "members": [{"member": "Cr_Ga in zinc-blende GaAs", "note": "Its own record has further notes."}, {"member": "Cr_In in zinc-blende InP", "note": "Its own record has further notes.", "HSE06": 0.19, "DD-r²SCAN": 0.2}, {"member": "Cr_Cd in zinc-blende CdTe", "note": "HSE06's and DD-r²SCAN's rest on an extended curve.", "HSE06": 0.21, "DD-r²SCAN": 0.21}, {"member": "Cr_B in zinc-blende BAs", "note": "Its own record has further notes.", "HSE06": 0.2, "DD-r²SCAN": 0.2, "HISS": 0.2}, {"member": "Cr_Al in zinc-blende AlAs", "note": "Its own record has further notes.", "HSE06": 0.19, "DD-r²SCAN": 0.19, "HISS": 0.19, "r²SCAN": 0.19}, {"member": "Cr_Ga in zinc-blende GaP", "note": "Its own record has further notes.", "HSE06": 0.2, "DD-r²SCAN": 0.2, "HISS": 0.19, "r²SCAN": 0.19}, {"member": "Cr_Zn in zinc-blende ZnSe", "HSE06": 0.34, "r²SCAN": 0.28}, {"member": "Cr_Sn in rutile SnO₂", "note": "Its own record has further notes.", "HSE06": 0.77, "r²SCAN": 0.62}, {"member": "Cr_Ga in crystalline InGaZnO₄, with Ga and Zn ordered in rows", "note": "r²SCAN's rests on an extended curve.", "DD-r²SCAN": 1.44, "HISS": 1.51, "r²SCAN": 1.07}, {"member": "Cr_Ga in wurtzite GaN", "HSE06": 0.77, "HISS": 0.87}, {"member": "Cr_Ti in tetragonal SrTiO₃", "note": "Its own record has further notes.", "HSE06": 1.16, "DD-r²SCAN": 1.15, "HISS": 1.3, "r²SCAN": 0.93}, {"member": "Cr_Zn in zinc-blende ZnS", "HSE06": 0.47, "DD-r²SCAN": 0.48, "HISS": 0.53}, {"member": "Cr_Ti in rutile TiO₂", "note": "Its own record has further notes. r²SCAN's rests on an extended curve.", "DD-r²SCAN": 1.01, "HISS": 1.16, "r²SCAN": 0.86}, {"member": "Cr_Ti in anatase TiO₂", "HSE06": 1.18, "DD-r²SCAN": 1.13, "HISS": 1.33, "r²SCAN": 0.9}, {"member": "Cr_Ge in rutile GeO₂", "note": "Its own record has further notes. r²SCAN's rests on an extended curve.", "HSE06": 0.77, "HISS": 0.85, "r²SCAN": 0.67}, {"member": "Cr_Ga in β-Ga₂O₃", "note": "It lies on site 2 of Ga's 2 kinds (6 O at a mean 2.00 Å in the crystal).", "HSE06": 0.94, "DD-r²SCAN": 1.02, "HISS": 1.07, "r²SCAN": 0.8}, {"member": "Cr_La in hexagonal La₂O₃", "HSE06": 1.64, "HISS": 1.79}, {"member": "Cr_Zr in monoclinic ZrO₂", "note": "r²SCAN's rests on an extended curve.", "DD-r²SCAN": 1.2, "HISS": 1.32}, {"member": "Cr_Al in rhombohedral LaAlO₃", "DD-r²SCAN": 1.02, "HISS": 1.08, "r²SCAN": 0.86}, {"member": "Cr_Al in wurtzite AlN", "note": "Its own record has further notes.", "HSE06": 0.89, "DD-r²SCAN": 0.94, "r²SCAN": 0.81}, {"member": "Cr_Hf in Hf₀.₅Zr₀.₅O₂ in hafnia's polar orthorhombic form, with Hf and Zr in alternate (001) planes", "note": "r²SCAN's rests on an extended curve.", "DD-r²SCAN": 1.23, "HISS": 1.31, "r²SCAN": 1.05}, {"member": "Cr_Hf in monoclinic HfO₂", "note": "DD-r²SCAN's and r²SCAN's rest on an extended curve.", "HSE06": 1.15, "r²SCAN": 0.93}, {"member": "Cr_Si in β-Si₃N₄", "note": "r²SCAN's rests on an extended curve.", "HSE06": 0.67, "DD-r²SCAN": 0.67, "HISS": 0.74}, {"member": "Cr_B in cubic BN", "note": "Its own record has further notes.", "DD-r²SCAN": 0.7, "HISS": 0.71}, {"member": "Cr_Mg in rock-salt MgO", "HSE06": 1.69, "DD-r²SCAN": 1.79, "HISS": 1.81}, {"member": "Cr_Si in orthorhombic Si₂N₂O", "HSE06": 0.83, "DD-r²SCAN": 0.83, "HISS": 0.9, "r²SCAN": 0.73}, {"member": "Cr_Si in α-quartz SiO₂", "note": "Its own record has further notes.", "HSE06": 1.13, "DD-r²SCAN": 1.27, "HISS": 1.23, "r²SCAN": 1.01}, {"member": "Cr_Al in α-Al₂O₃", "HSE06": 1.13, "DD-r²SCAN": 1.21, "HISS": 1.21, "r²SCAN": 1.03}]}, {"quantity": "the classical barrier to capturing an electron, in eV, where the level is in the gap and the curves give one under 2.5", "methods_and_checks": ["DFT, in supercells of 120 to 224 sites, with the screened hybrid HSE06, r²SCAN with 1/ε∞ of exact exchange (DD-r²SCAN), the middle-range hybrid HISS and plain r²SCAN. Each has its own band edges and its own curves, along the line between the two charges' minima. A small v is a vacancy. These missed their lab check: half of 16 in HSE06 were 0.12 to 2.3 eV where the measured activation energy is under 0.09, so a high one doesn't show that the real capture is slow."], "members": [{"member": "Cr_Ga in zinc-blende GaAs", "note": "Its own record has further notes. HSE06's, DD-r²SCAN's and r²SCAN's rest on an extended curve."}, {"member": "Cr_In in zinc-blende InP", "note": "Its own record has further notes. HSE06's, DD-r²SCAN's, HISS's and r²SCAN's rest on an extended curve."}, {"member": "Cr_Cd in zinc-blende CdTe", "note": "HSE06's, DD-r²SCAN's and r²SCAN's rest on an extended curve."}, {"member": "Cr_B in zinc-blende BAs", "note": "Its own record has further notes. HSE06's is over 2.5. r²SCAN's rests on an extended curve."}, {"member": "Cr_Al in zinc-blende AlAs", "note": "Its own record has further notes. HSE06's is over 2.5. r²SCAN's rests on an extended curve."}, {"member": "Cr_Ga in zinc-blende GaP", "note": "Its own record has further notes. HSE06's is over 2.5. r²SCAN's rests on an extended curve."}, {"member": "Cr_Zn in zinc-blende ZnSe", "note": "HSE06's, DD-r²SCAN's and r²SCAN's rest on an extended curve."}, {"member": "Cr_Sn in rutile SnO₂", "note": "Its own record has further notes."}, {"member": "Cr_Ga in crystalline InGaZnO₄, with Ga and Zn ordered in rows", "HSE06": 0.02, "DD-r²SCAN": 0.02, "HISS": 0.02}, {"member": "Cr_Ga in wurtzite GaN", "note": "HSE06's and HISS's rest on an extended curve.", "HSE06": 0.06, "r²SCAN": 0.0}, {"member": "Cr_Ti in tetragonal SrTiO₃", "note": "Its own record has further notes."}, {"member": "Cr_Zn in zinc-blende ZnS", "note": "HSE06's is over 2.5. r²SCAN's rests on an extended curve."}, {"member": "Cr_Ti in rutile TiO₂", "note": "Its own record has further notes."}, {"member": "Cr_Ti in anatase TiO₂", "note": "r²SCAN's rests on an extended curve.", "r²SCAN": 0.09}, {"member": "Cr_Ge in rutile GeO₂", "note": "Its own record has further notes."}, {"member": "Cr_Ga in β-Ga₂O₃", "note": "It lies on site 2 of Ga's 2 kinds (6 O at a mean 2.00 Å in the crystal)."}, {"member": "Cr_La in hexagonal La₂O₃", "note": "HSE06's, DD-r²SCAN's, HISS's and r²SCAN's rest on an extended curve.", "HSE06": 0.09, "r²SCAN": 0.04}, {"member": "Cr_Zr in monoclinic ZrO₂", "note": "HSE06's and r²SCAN's rest on an extended curve."}, {"member": "Cr_Al in rhombohedral LaAlO₃"}, {"member": "Cr_Al in wurtzite AlN", "note": "Its own record has further notes. HSE06's, DD-r²SCAN's, HISS's and r²SCAN's rest on an extended curve."}, {"member": "Cr_Hf in Hf₀.₅Zr₀.₅O₂ in hafnia's polar orthorhombic form, with Hf and Zr in alternate (001) planes", "note": "HSE06's rests on an extended curve."}, {"member": "Cr_Hf in monoclinic HfO₂", "note": "HSE06's is over 2.5. r²SCAN's rests on an extended curve."}, {"member": "Cr_Si in β-Si₃N₄", "note": "HSE06's is over 2.5."}, {"member": "Cr_B in cubic BN", "note": "Its own record has further notes. HSE06's and r²SCAN's rest on an extended curve."}, {"member": "Cr_Mg in rock-salt MgO", "note": "HSE06's, DD-r²SCAN's, HISS's and r²SCAN's rest on an extended curve.", "HSE06": 0.02, "r²SCAN": 0.0}, {"member": "Cr_Si in orthorhombic Si₂N₂O", "note": "HSE06's is over 2.5."}, {"member": "Cr_Si in α-quartz SiO₂", "note": "Its own record has further notes. HSE06's is over 2.5."}, {"member": "Cr_Al in α-Al₂O₃", "note": "HSE06's is over 2.5."}]}, {"quantity": "the classical barrier to capturing a hole, in eV, where the level is in the gap and the curves give one under 2.5", "methods_and_checks": ["DFT, in supercells of 120 to 224 sites, with the screened hybrid HSE06, r²SCAN with 1/ε∞ of exact exchange (DD-r²SCAN), the middle-range hybrid HISS and plain r²SCAN. Each has its own band edges and its own curves, along the line between the two charges' minima. A small v is a vacancy. These missed their lab check: half of 16 in HSE06 were 0.12 to 2.3 eV where the measured activation energy is under 0.09, so a high one doesn't show that the real capture is slow."], "members": [{"member": "Cr_Ga in zinc-blende GaAs", "note": "Its own record has further notes.", "HSE06": 0.01, "DD-r²SCAN": 0.0, "HISS": 0.02, "r²SCAN": 0.0}, {"member": "Cr_In in zinc-blende InP", "note": "Its own record has further notes.", "HSE06": 0.0, "DD-r²SCAN": 0.04, "HISS": 0.01, "r²SCAN": 0.03}, {"member": "Cr_Cd in zinc-blende CdTe", "note": "HSE06's, DD-r²SCAN's and r²SCAN's rest on an extended curve.", "HSE06": 0.03, "DD-r²SCAN": 0.0, "r²SCAN": 0.01}, {"member": "Cr_B in zinc-blende BAs", "note": "Its own record has further notes. HSE06's, DD-r²SCAN's, HISS's and r²SCAN's rest on an extended curve.", "HSE06": 0.02, "DD-r²SCAN": 0.05, "HISS": 0.02, "r²SCAN": 0.02}, {"member": "Cr_Al in zinc-blende AlAs", "note": "Its own record has further notes. HSE06's, DD-r²SCAN's, HISS's and r²SCAN's rest on an extended curve.", "HSE06": 0.04, "HISS": 0.03, "r²SCAN": 0.08}, {"member": "Cr_Ga in zinc-blende GaP", "note": "Its own record has further notes. HSE06's rests on an extended curve.", "HSE06": 0.0, "DD-r²SCAN": 0.05, "HISS": 0.0, "r²SCAN": 0.03}, {"member": "Cr_Zn in zinc-blende ZnSe", "note": "HSE06's, DD-r²SCAN's and r²SCAN's rest on an extended curve.", "HSE06": 0.01, "DD-r²SCAN": 0.08, "HISS": 0.0, "r²SCAN": 0.06}, {"member": "Cr_Sn in rutile SnO₂", "note": "Its own record has further notes.", "HSE06": 0.04, "DD-r²SCAN": 0.01, "HISS": 0.06, "r²SCAN": 0.07}, {"member": "Cr_Ga in crystalline InGaZnO₄, with Ga and Zn ordered in rows", "note": "r²SCAN's rests on an extended curve.", "HISS": 0.09, "r²SCAN": 0.03}, {"member": "Cr_Ga in wurtzite GaN"}, {"member": "Cr_Ti in tetragonal SrTiO₃", "note": "Its own record has further notes. HSE06's, DD-r²SCAN's, HISS's and r²SCAN's rest on an extended curve.", "HSE06": 0.01, "DD-r²SCAN": 0.0, "HISS": 0.03, "r²SCAN": 0.01}, {"member": "Cr_Zn in zinc-blende ZnS", "note": "DD-r²SCAN's and r²SCAN's rest on an extended curve.", "HISS": 0.04}, {"member": "Cr_Ti in rutile TiO₂", "note": "Its own record has further notes. r²SCAN's rests on an extended curve.", "HSE06": 0.01, "DD-r²SCAN": 0.01, "HISS": 0.03, "r²SCAN": 0.03}, {"member": "Cr_Ti in anatase TiO₂", "note": "r²SCAN's rests on an extended curve.", "HSE06": 0.02, "DD-r²SCAN": 0.04, "HISS": 0.0, "r²SCAN": 0.01}, {"member": "Cr_Ge in rutile GeO₂", "note": "Its own record has further notes.", "DD-r²SCAN": 0.05}, {"member": "Cr_Ga in β-Ga₂O₃", "note": "It lies on site 2 of Ga's 2 kinds (6 O at a mean 2.00 Å in the crystal). r²SCAN's rests on an extended curve.", "HSE06": 0.03, "DD-r²SCAN": 0.07, "HISS": 0.03, "r²SCAN": 0.0}, {"member": "Cr_La in hexagonal La₂O₃", "note": "HSE06's, DD-r²SCAN's and r²SCAN's rest on an extended curve."}, {"member": "Cr_Zr in monoclinic ZrO₂", "note": "HISS's and r²SCAN's rest on an extended curve.", "HSE06": 0.01, "DD-r²SCAN": 0.0, "HISS": 0.02, "r²SCAN": 0.02}, {"member": "Cr_Al in rhombohedral LaAlO₃", "note": "DD-r²SCAN's, HISS's and r²SCAN's rest on an extended curve.", "HSE06": 0.07, "DD-r²SCAN": 0.08, "HISS": 0.06, "r²SCAN": 0.01}, {"member": "Cr_Al in wurtzite AlN", "note": "Its own record has further notes."}, {"member": "Cr_Hf in Hf₀.₅Zr₀.₅O₂ in hafnia's polar orthorhombic form, with Hf and Zr in alternate (001) planes", "note": "DD-r²SCAN's and r²SCAN's rest on an extended curve.", "HSE06": 0.0, "DD-r²SCAN": 0.0, "HISS": 0.0, "r²SCAN": 0.02}, {"member": "Cr_Hf in monoclinic HfO₂", "note": "DD-r²SCAN's, HISS's and r²SCAN's rest on an extended curve.", "HSE06": 0.03, "DD-r²SCAN": 0.01, "HISS": 0.05, "r²SCAN": 0.04}, {"member": "Cr_Si in β-Si₃N₄", "note": "DD-r²SCAN's and r²SCAN's rest on an extended curve.", "HSE06": 0.01, "DD-r²SCAN": 0.0, "HISS": 0.02, "r²SCAN": 0.02}, {"member": "Cr_B in cubic BN", "note": "Its own record has further notes."}, {"member": "Cr_Mg in rock-salt MgO"}, {"member": "Cr_Si in orthorhombic Si₂N₂O", "HSE06": 0.0, "DD-r²SCAN": 0.04, "HISS": 0.0, "r²SCAN": 0.0}, {"member": "Cr_Si in α-quartz SiO₂", "note": "Its own record has further notes. DD-r²SCAN's and r²SCAN's rest on an extended curve.", "HSE06": 0.06, "HISS": 0.07, "r²SCAN": 0.02}, {"member": "Cr_Al in α-Al₂O₃", "note": "r²SCAN's rests on an extended curve.", "HSE06": 0.04, "HISS": 0.05, "r²SCAN": 0.0}]}]}